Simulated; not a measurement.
{"formula": "NiPt3", "space_group": "Pmmn", "property": "electric field gradients and quadrupole couplings", "method": {"name": "r²SCAN", "program": "our DFT code", "known_error": "These runs use our DFT code's usual PAW data, as the ground state did."}, "notes": ["The gradients are for atoms at rest. Vzz is the tensor's principal value of largest size. A coupling is the size of eQVzz/h, for the isotope's tabulated quadrupole moment Q (Stone, IAEA, INDC(NDS)-0833, 2021). A site's number counts its element's sites in the structure's order.", "Spin–orbit coupling is left out, which can move the gradients at and beside Pt. In our tests it moved some heavy elements' by next to nothing, and Bi's in Bi₂Se₃ by over half.", "The gradients are those of the magnetic state, whose order, uneven filling of the orbitals or slight distortion can give a site a gradient or an asymmetry that the structure's symmetry forbids. Where it makes a site's atoms differ, the largest is given. An NQR line leaves out the hyperfine field of that order, which would split it.", "The remaining notes are on the crystal's structure and ground state.", "r²SCAN can give a metal moments that are too large, or that the real one lacks, and can choose the wrong order."], "caution": "Some of these results are doubtful; see the notes after them.", "structure": {"origin_choice": 2, "cell": {"a": 4.582, "b": 5.382, "c": 4.675}, "sites": [["Ni", "2a", 0.25, 0.25, 0.1643], ["Pt", "2b", 0.25, 0.75, 0.1609], ["Pt", "4e", 0.25, 0.0043, 0.6646]], "relaxed_in": "r²SCAN", "starting_structure": "a calculated one from the Alexandria database"}, "values": {"sites": {"Ni": {"Vzz_1e21_V_per_m2": 3.09, "asymmetry": 0.01, "isotope": "61Ni", "quadrupole_coupling_size_MHz": 12.1, "highest_NQR_line_MHz": 6.05}, "Pt1": {"Vzz_1e21_V_per_m2": 5.32, "asymmetry": 0.04, "Vzz_axis": "along b (towards a neighbouring Ni)"}, "Pt2": {"Vzz_1e21_V_per_m2": 2.04, "asymmetry": 0.93, "Vzz_axis": "along its bonds to Ni and Pt"}}}, "ground_state": {"method": "r²SCAN", "program": "our DFT code", "energy_above_hull_meV_per_atom": 93, "magnetic_order": "ferromagnetic"}, "notes_on_the_results": {"notes": ["By Löwdin's projections in our DFT code, Pt1's d orbitals hold 8.99 electrons, and dxy + dx²−y² − (dxz + dyz)/2 − dz² is +0.03, with z along the axis of Vzz; Pt2's d orbitals hold 8.98 electrons, and dxy + dx²−y² − (dxz + dyz)/2 − dz² is +0.05, with z along the axis of Vzz. These counts move charge from anions to cations, so they compare only between sites with like neighbours, and to about 0.03 electron. A positive imbalance makes Vzz more positive, but uneven p orbitals, which aren't counted, often outweigh it.", "The gradient at Pt1 and Pt2 is what is left of large parts that cancel.", "The gradient at Ni is less sure than the known error says. In our repeats of gradients over 0.3 × 10²¹ V/m² that passed our other checks, our DFT code's and VASP's sizes differed by over a quarter at 17 of 48 sites of Ni, against 4% of the sites of most other elements.", "At Ni, a coarser mesh of k-points may change the gradient by up to a quarter, or by 0.04 × 10²¹ V/m² where it is small.", "We haven't compared a gradient at Pt1 and Pt2 with measurement, so the known error doesn't cover it.", "Where the asymmetry is near 1, Vzz's sign and axis say little.", "The remaining notes are on the crystal's structure and ground state.", "Another structure of this formula, one built by analogy with a form of CoPt₃, in space group R-3m, lies 89 meV per atom below the crystal."]}, "run_times": {"this_property": ["Our DFT code, r²SCAN single point with electric field gradients (8 atoms, 3,380 k-points, spin-polarised): 63 s on 16 vCPUs (Intel Xeon).", "Our DFT code, r²SCAN single point with electric field gradients on a coarser k-mesh as a check (8 atoms, 1,620 k-points, spin-polarised): 47 s on 16 vCPUs (Intel Xeon).", "Our DFT code, r²SCAN single point (8 atoms, 784 k-points, spin-polarised): 48 s on 16 vCPUs (AMD EPYC).", "Together these used 42 vCPU-minutes."]}}